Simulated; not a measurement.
{"material": "amorphous Al₀.₅Hf₀.₅O₁.₅N₀.₁₇ on GaN", "family": "amorphous insulators on GaN and silicon carbide", "design": {"channel": "GaN", "host": "Al", "guest": "Hf", "share": 0.5, "nitrogen": 0.1}, "what": "one periodic stack of amorphous Al₀.₅Hf₀.₅O₁.₅N₀.₁₇ and GaN(0001), with two interfaces", "formula": "Al22Ga120Hf22H18N128O74", "method": "Quenched from the melt with the learned potential PET-MAD, and partly relaxed in r²SCAN with the channel's inner planes held. The barriers use this stack's line-up, HSE06 edges for the channel, and dielectric-dependent PBE0 edges for the vibrating glass. The channel is two mirrored halves, whose backs are capped with hydrogen and face each other across a gap.", "check_against_measurements": {"summary": "Barriers for holes were compared with 18 photoemission values from three groups, mostly of simple oxides on GaN. A change of insulator within one group's values was 0.63 eV off, against 1.03 eV for predicting no change, but among the metal oxides alone it was hardly better than predicting no change. Barriers for electrons failed the same check (1.6 eV off, no better than no change), and oxynitrides, the interface's own dipole and the other properties are unchecked.", "properties": {"barrier for holes": {"bar": "missed, with an error in a change of 0.63 eV, where 0.5 was allowed and predicting no change gives 1.03", "least_change_taken_as_resolved": "0.65 eV"}}, "failed": {"barrier for electrons": "an error in a change of 1.63 eV, against a bar of 0.50 and 1.60 for predicting no change"}}, "known_limit": "Against 12 measured cases on GaN and SiC, ten of this method's conduction edges were within about 0.8 eV, as often high as low. MgO's was about 3 eV too low, and that of an oxide of Al and Ti 1.5 eV too high. So a change in the barrier for electrons between insulators was no better than predicting none.", "caveats": ["By our own rule, a cell is partly crystallised if its cations' strongest Bragg peak is over half a perfect crystal's. Glassy ones have 0.15 to 0.4 of it, and some lie between.", "The hybrid's gaps of these glasses can miss those of real films by about 2 eV either way. Silica's is 9.9 eV against a measured 8.9 (Afanas'ev and Stesmans, 2000), and MgO's barriers on GaN are 2.3 eV for holes and 0.1 for electrons, against a measured 1.2 and 2.8 (Supardan and colleagues, 2019)."], "against_photoemission": "This very pair wasn't compared. In the check's Al₂O₃ on GaN, the insulator's conduction edge over the channel's valence edge is 0.13 eV above the median of 3 series of measurements (whose values span 0.8 eV), and the barrier for holes is within 0.1 eV of the median of 2 series of measurements (whose values span 0.8 eV). In the check's Al₀.₆₄Ti₀.₃₆O₁.₆₈ on GaN, the insulator's conduction edge over the channel's valence edge is 1.55 eV above one group's measured value, and the barrier for holes is 0.66 eV above one group's measured value. In the check's HfO₂ on GaN, the barrier for holes is 0.31 eV above the median of 2 series of measurements (whose values span 1.3 eV). Nitrogen moves the valence edge, and this design may miss by another amount.", "quench_ps": 13.8, "partly_crystallised": false, "strongest_bragg_peak_of_the_cations": 0.28, "barriers_ev": {"electrons": 2.165, "holes": 0.428}, "r2scan_gap_at_one_k_point_ev": 2.227, "largest_force_left_ev_angstrom": 0.104, "structure_from_learned_potential": {"lattice_angstrom": [[9.567, 5.524, 0.0], [-9.567, 5.524, 0.0], [0.0, 0.0, 45.169]], "sites_fractional": [["Ga", 0.9987, 0.5005, 0.6216], ["Ga", 0.1729, 0.8319, 0.6233], ["Ga", 0.0071, 0.0074, 0.619], ["Ga", 0.1706, 0.3375, 0.619], ["Ga", 0.3316, 0.6657, 0.6192], ["Ga", 0.3323, 0.1678, 0.6222], ["Ga", 0.5016, 0.5055, 0.6173], ["Ga", 0.6738, 0.8373, 0.6215], ["Ga", 0.4985, 0.9953, 0.6217], ["Ga", 0.6644, 0.3406, 0.6204], ["Ga", 0.8383, 0.6735, 0.6237], ["Ga", 0.8354, 0.1716, 0.6205], ["N", 0.1641, 0.6649, 0.6065], ["N", 0.3353, 1.0, 0.6084], ["N", 0.1712, 0.1718, 0.6052], ["N", 0.3349, 0.503, 0.6047], ["N", 0.5039, 0.833, 0.6071], ["N", 0.4983, 0.3343, 0.6066], ["N", 0.6742, 0.6732, 0.6066], ["N", 0.8365, 0.0059, 0.6067], ["N", 0.6638, 0.1691, 0.6085], ["N", 0.8332, 0.5044, 0.6073], ["N", 0.0066, 0.836, 0.6083], ["N", 0.0007, 0.3359, 0.6072], ["Ga", 0.1659, 0.6665, 0.5636], ["Ga", 0.3331, 0.9996, 0.5644], ["Ga", 0.1677, 0.1674, 0.5629], ["Ga", 0.3332, 0.5003, 0.5624], ["Ga", 0.5009, 0.8333, 0.5637], ["Ga", 0.4993, 0.3325, 0.5633], ["Ga", 0.6689, 0.6685, 0.5635], ["Ga", 0.8336, 0.0007, 0.5634], ["Ga", 0.6658, 0.1668, 0.5641], ["Ga", 0.8335, 0.5012, 0.564], ["Ga", 0.001, 0.8328, 0.5644], ["Ga", 0.0001, 0.3339, 0.5636], ["N", 0.0, 0.5, 0.5495], ["N", 0.1667, 0.8333, 0.5495], ["N", 0.0, 0.0, 0.5495], ["N", 0.1667, 0.3333, 0.5495], ["N", 0.3333, 0.6667, 0.5495], ["N", 0.3333, 0.1667, 0.5495], ["N", 0.5, 0.5, 0.5495], ["N", 0.6667, 0.8333, 0.5495], ["N", 0.5, 0.0, 0.5495], ["N", 0.6667, 0.3333, 0.5495], ["N", 0.8333, 0.6667, 0.5495], ["N", 0.8333, 0.1667, 0.5495], ["Ga", 0.0, 0.5, 0.5062], ["Ga", 0.1667, 0.8333, 0.5062], ["Ga", 0.0, 0.0, 0.5062], ["Ga", 0.1667, 0.3333, 0.5062], ["Ga", 0.3333, 0.6667, 0.5062], ["Ga", 0.3333, 0.1667, 0.5062], ["Ga", 0.5, 0.5, 0.5062], ["Ga", 0.6667, 0.8333, 0.5062], ["Ga", 0.5, 0.0, 0.5062], ["Ga", 0.6667, 0.3333, 0.5062], ["Ga", 0.8333, 0.6667, 0.5062], ["Ga", 0.8333, 0.1667, 0.5062], ["N", 0.1667, 0.6667, 0.492], ["N", 0.3333, 1.0, 0.492], ["N", 0.1667, 0.1667, 0.492], ["N", 0.3333, 0.5, 0.492], ["N", 0.5, 0.8333, 0.492], ["N", 0.5, 0.3333, 0.492], ["N", 0.6667, 0.6667, 0.492], ["N", 0.8333, 1.0, 0.492], ["N", 0.6667, 0.1667, 0.492], ["N", 0.8333, 0.5, 0.492], ["N", 0.0, 0.8333, 0.492], ["N", 1.0, 0.3333, 0.492], ["Ga", 0.1667, 0.6667, 0.4487], ["Ga", 0.3333, 1.0, 0.4487], ["Ga", 0.1667, 0.1667, 0.4487], ["Ga", 0.3333, 0.5, 0.4487], ["Ga", 0.5, 0.8333, 0.4487], ["Ga", 0.5, 0.3333, 0.4487], ["Ga", 0.6667, 0.6667, 0.4487], ["Ga", 0.8333, 1.0, 0.4487], ["Ga", 0.6667, 0.1667, 0.4487], ["Ga", 0.8333, 0.5, 0.4487], ["Ga", 0.0, 0.8333, 0.4487], ["Ga", 1.0, 0.3333, 0.4487], ["N", 0.0, 0.5, 0.4345], ["N", 0.1667, 0.8333, 0.4345], ["N", 0.0, 0.0, 0.4345], ["N", 0.1667, 0.3333, 0.4345], ["N", 0.3333, 0.6667, 0.4345], ["N", 0.3333, 0.1667, 0.4345], ["N", 0.5, 0.5, 0.4345], ["N", 0.6667, 0.8333, 0.4345], ["N", 0.5, 0.0, 0.4345], ["N", 0.6667, 0.3333, 0.4345], ["N", 0.8333, 0.6667, 0.4345], ["N", 0.8333, 0.1667, 0.4345], ["Ga", 0.0, 0.5, 0.3912], ["Ga", 0.1667, 0.8333, 0.3912], ["Ga", 0.0, 0.0, 0.3912], ["Ga", 0.1667, 0.3333, 0.3912], ["Ga", 0.3333, 0.6667, 0.3912], ["Ga", 0.3333, 0.1667, 0.3912], ["Ga", 0.5, 0.5, 0.3912], ["Ga", 0.6667, 0.8333, 0.3912], ["Ga", 0.5, 0.0, 0.3912], ["Ga", 0.6667, 0.3333, 0.3912], ["Ga", 0.8333, 0.6667, 0.3912], ["Ga", 0.8333, 0.1667, 0.3912], ["N", 0.1667, 0.6667, 0.377], ["N", 0.3333, 1.0, 0.377], ["N", 0.1667, 0.1667, 0.377], ["N", 0.3333, 0.5, 0.377], ["N", 0.5, 0.8333, 0.377], ["N", 0.5, 0.3333, 0.377], ["N", 0.6667, 0.6667, 0.377], ["N", 0.8333, 1.0, 0.377], ["N", 0.6667, 0.1667, 0.377], ["N", 0.8333, 0.5, 0.377], ["N", 0.0, 0.8333, 0.377], ["N", 1.0, 0.3333, 0.377], ["H", 0.3333, 1.0, 0.3544], ["H", 0.1667, 0.1667, 0.3544], ["H", 0.3333, 0.5, 0.3544], ["H", 0.5, 0.8333, 0.3544], ["H", 0.6667, 0.6667, 0.3544], ["H", 0.6667, 0.1667, 0.3544], ["H", 0.8333, 0.5, 0.3544], ["H", 0.0, 0.8333, 0.3544], ["H", 1.0, 0.3333, 0.3544], ["Ga", 0.9942, 0.4943, 0.9982], ["Ga", 0.1636, 0.8253, 0.0003], ["Ga", 0.005, 0.9956, 0.0004], ["Ga", 0.1667, 0.3313, 0.0015], ["Ga", 0.33, 0.6597, 0.9973], ["Ga", 0.3314, 0.1588, 0.9983], ["Ga", 0.4996, 0.4996, 0.0024], ["Ga", 0.6718, 0.8374, 0.0045], ["Ga", 0.5011, 0.997, 0.9986], ["Ga", 0.6636, 0.3316, 0.0011], ["Ga", 0.8342, 0.6617, 0.0013], ["Ga", 0.8375, 0.1658, 0.0003], ["N", 0.1649, 0.6595, 0.0131], ["N", 0.3323, 0.9936, 0.0137], ["N", 0.1693, 0.1645, 0.0137], ["N", 0.3324, 0.4992, 0.0148], ["N", 0.4963, 0.8279, 0.0129], ["N", 0.4942, 0.3285, 0.0141], ["N", 0.6683, 0.6656, 0.0154], ["N", 0.842, 0.004, 0.0158], ["N", 0.6688, 0.1645, 0.0135], ["N", 0.8316, 0.4951, 0.015], ["N", 0.9997, 0.8285, 0.0148], ["N", 0.0001, 0.3327, 0.0145], ["Ga", 0.1666, 0.6652, 0.0567], ["Ga", 0.3333, 0.9993, 0.057], ["Ga", 0.1675, 0.1665, 0.0573], ["Ga", 0.333, 0.5007, 0.0577], ["Ga", 0.4979, 0.8323, 0.057], ["Ga", 0.4987, 0.3321, 0.0575], ["Ga", 0.6672, 0.6662, 0.0583], ["Ga", 0.8356, 0.0018, 0.0583], ["Ga", 0.6672, 0.1662, 0.0571], ["Ga", 0.8337, 0.4992, 0.0577], ["Ga", 0.0001, 0.8329, 0.0578], ["Ga", 0.9998, 0.3337, 0.0575], ["N", 0.0, 0.5, 0.0717], ["N", 0.1667, 0.8333, 0.0717], ["N", 0.0, 0.0, 0.0717], ["N", 0.1667, 0.3333, 0.0717], ["N", 0.3333, 0.6667, 0.0717], ["N", 0.3333, 0.1667, 0.0717], ["N", 0.5, 0.5, 0.0717], ["N", 0.6667, 0.8333, 0.0717], ["N", 0.5, 0.0, 0.0717], ["N", 0.6667, 0.3333, 0.0717], ["N", 0.8333, 0.6667, 0.0717], ["N", 0.8333, 0.1667, 0.0717], ["Ga", 0.0, 0.5, 0.115], ["Ga", 0.1667, 0.8333, 0.115], ["Ga", 0.0, 0.0, 0.115], ["Ga", 0.1667, 0.3333, 0.115], ["Ga", 0.3333, 0.6667, 0.115], ["Ga", 0.3333, 0.1667, 0.115], ["Ga", 0.5, 0.5, 0.115], ["Ga", 0.6667, 0.8333, 0.115], ["Ga", 0.5, 0.0, 0.115], ["Ga", 0.6667, 0.3333, 0.115], ["Ga", 0.8333, 0.6667, 0.115], ["Ga", 0.8333, 0.1667, 0.115], ["N", 0.1667, 0.6667, 0.1292], ["N", 0.3333, 1.0, 0.1292], ["N", 0.1667, 0.1667, 0.1292], ["N", 0.3333, 0.5, 0.1292], ["N", 0.5, 0.8333, 0.1292], ["N", 0.5, 0.3333, 0.1292], ["N", 0.6667, 0.6667, 0.1292], ["N", 0.8333, 1.0, 0.1292], ["N", 0.6667, 0.1667, 0.1292], ["N", 0.8333, 0.5, 0.1292], ["N", 0.0, 0.8333, 0.1292], ["N", 1.0, 0.3333, 0.1292], ["Ga", 0.1667, 0.6667, 0.1725], ["Ga", 0.3333, 1.0, 0.1725], ["Ga", 0.1667, 0.1667, 0.1725], ["Ga", 0.3333, 0.5, 0.1725], ["Ga", 0.5, 0.8333, 0.1725], ["Ga", 0.5, 0.3333, 0.1725], ["Ga", 0.6667, 0.6667, 0.1725], ["Ga", 0.8333, 1.0, 0.1725], ["Ga", 0.6667, 0.1667, 0.1725], ["Ga", 0.8333, 0.5, 0.1725], ["Ga", 0.0, 0.8333, 0.1725], ["Ga", 1.0, 0.3333, 0.1725], ["N", 0.0, 0.5, 0.1867], ["N", 0.1667, 0.8333, 0.1867], ["N", 0.0, 0.0, 0.1867], ["N", 0.1667, 0.3333, 0.1867], ["N", 0.3333, 0.6667, 0.1867], ["N", 0.3333, 0.1667, 0.1867], ["N", 0.5, 0.5, 0.1867], ["N", 0.6667, 0.8333, 0.1867], ["N", 0.5, 0.0, 0.1867], ["N", 0.6667, 0.3333, 0.1867], ["N", 0.8333, 0.6667, 0.1867], ["N", 0.8333, 0.1667, 0.1867], ["Ga", 0.0, 0.5, 0.23], ["Ga", 0.1667, 0.8333, 0.23], ["Ga", 0.0, 0.0, 0.23], ["Ga", 0.1667, 0.3333, 0.23], ["Ga", 0.3333, 0.6667, 0.23], ["Ga", 0.3333, 0.1667, 0.23], ["Ga", 0.5, 0.5, 0.23], ["Ga", 0.6667, 0.8333, 0.23], ["Ga", 0.5, 0.0, 0.23], ["Ga", 0.6667, 0.3333, 0.23], ["Ga", 0.8333, 0.6667, 0.23], ["Ga", 0.8333, 0.1667, 0.23], ["N", 0.1667, 0.6667, 0.2442], ["N", 0.3333, 1.0, 0.2442], ["N", 0.1667, 0.1667, 0.2442], ["N", 0.3333, 0.5, 0.2442], ["N", 0.5, 0.8333, 0.2442], ["N", 0.5, 0.3333, 0.2442], ["N", 0.6667, 0.6667, 0.2442], ["N", 0.8333, 1.0, 0.2442], ["N", 0.6667, 0.1667, 0.2442], ["N", 0.8333, 0.5, 0.2442], ["N", 0.0, 0.8333, 0.2442], ["N", 1.0, 0.3333, 0.2442], ["H", 0.3333, 1.0, 0.2667], ["H", 0.1667, 0.1667, 0.2667], ["H", 0.3333, 0.5, 0.2667], ["H", 0.5, 0.8333, 0.2667], ["H", 0.6667, 0.6667, 0.2667], ["H", 0.6667, 0.1667, 0.2667], ["H", 0.8333, 0.5, 0.2667], ["H", 0.0, 0.8333, 0.2667], ["H", 1.0, 0.3333, 0.2667], ["Hf", 0.9008, 0.8845, 0.6886], ["O", 0.1591, 0.6467, 0.7142], ["O", 0.1359, 0.7973, 0.9593], ["O", 0.2375, 0.9909, 0.7813], ["Hf", 0.3498, 0.7822, 0.6944], ["O", 0.9752, 0.5726, 0.9001], ["O", 0.1333, 0.1925, 0.7927], ["O", 0.695, 0.5616, 0.9115], ["O", 0.7221, 0.0599, 0.8352], ["O", 0.3629, 0.1003, 0.8998], ["Hf", 0.6787, 0.6931, 0.9421], ["Al", 0.3562, 0.515, 0.6766], ["N", 0.3744, 0.559, 0.8159], ["N", 0.1084, 0.4318, 0.9071], ["Hf", 0.519, 0.1607, 0.9347], ["O", 0.0176, 0.1451, 0.9091], ["Al", 0.5336, 0.0383, 0.7371], ["O", 0.3138, 0.1641, 0.6619], ["Al", 0.4385, 0.3706, 0.7309], ["O", 0.3955, 0.2408, 0.8147], ["O", 0.1994, 0.3583, 0.6593], ["O", 0.3944, 0.4238, 0.7659], ["O", 0.3282, 0.3696, 0.9131], ["Al", 0.5887, 0.6901, 0.7226], ["O", 0.9657, 0.8682, 0.8077], ["Al", 0.3364, 0.4836, 0.9411], ["N", 0.0476, 0.8526, 0.7073], ["O", 0.7634, 0.8323, 0.7227], ["O", 0.6882, 0.7794, 0.81], ["O", 0.6367, 0.3351, 0.9606], ["Hf", 0.7982, 0.4766, 0.7594], ["O", 0.5787, 0.6982, 0.7609], ["Al", 0.0175, 0.4661, 0.8759], ["O", 0.2946, 0.1769, 0.7255], ["Hf", 0.9755, 0.7977, 0.8474], ["Hf", 0.7996, 0.8239, 0.7712], ["O", 0.5716, 0.348, 0.755], ["O", 0.8247, 0.6584, 0.7638], ["O", 0.9354, 0.6, 0.8308], ["Al", 0.0987, 0.0198, 0.7916], ["O", 0.0191, 0.9827, 0.7564], ["O", 0.9932, 0.111, 0.7097], ["O", 0.8757, 0.3346, 0.8574], ["Al", 0.1679, 0.3056, 0.8955], ["O", 0.8959, 0.9447, 0.8549], ["O", 0.0227, 0.034, 0.6591], ["Hf", 0.4022, 0.0152, 0.8067], ["O", 0.7972, 0.8888, 0.9151], ["O", 0.6423, 0.3551, 0.8576], ["O", 0.8118, 0.1862, 0.6624], ["Al", 0.1388, 0.547, 0.7484], ["O", 0.1274, 0.5263, 0.8404], ["Al", 0.309, 0.6631, 0.8362], ["O", 0.3045, 0.6304, 0.9542], ["O", 0.6229, 0.5069, 0.8083], ["Hf", 0.1738, 0.9601, 0.9311], ["O", 0.8089, 0.6353, 0.9609], ["Hf", 0.1788, 0.3522, 0.8195], ["Hf", 0.016, 0.6713, 0.6884], ["Al", 0.9726, 0.4726, 0.8118], ["O", 0.5298, 0.6668, 0.9106], ["O", 0.1948, 0.2758, 0.8577], ["O", 0.718, 0.8754, 0.6629], ["O", 0.173, 0.3555, 0.9608], ["Hf", 0.144, 0.6377, 0.9306], ["O", 0.6057, 0.7607, 0.8598], ["Al", 0.7467, 0.4962, 0.8333], ["O", 0.9617, 0.4868, 0.6624], ["O", 0.1174, 0.3801, 0.7436], ["O", 0.3314, 0.3895, 0.704], ["O", 0.8397, 0.2294, 0.7518], ["Al", 0.4078, 0.5925, 0.7751], ["O", 0.2982, 0.6507, 0.7645], ["Al", 0.0159, 0.3341, 0.9427], ["O", 0.3258, 0.1212, 0.9575], ["Hf", 0.3462, 0.9184, 0.8717], ["O", 0.1831, 0.9011, 0.8477], ["O", 0.2393, 0.8333, 0.9108], ["O", 0.188, 0.7901, 0.6635], ["Hf", 0.4329, 0.2647, 0.8587], ["O", 0.7619, 0.6465, 0.8558], ["O", 0.4967, 0.9489, 0.6632], ["Al", 0.9409, 0.9821, 0.8915], ["O", 0.4968, 0.5418, 0.9622], ["Al", 0.8735, 0.0098, 0.9454], ["O", 0.5203, 0.0178, 0.9585], ["O", 0.3207, 0.6429, 0.6594], ["Al", 0.5607, 0.6132, 0.828], ["N", 0.4784, 0.1015, 0.8479], ["O", 0.72, 0.8681, 0.9652], ["O", 0.7781, 0.3747, 0.8019], ["Al", 0.6214, 0.6074, 0.8819], ["O", 0.04, 0.9007, 0.8963], ["N", 0.8338, 0.6805, 0.6668], ["Hf", 0.7913, 0.3346, 0.6863], ["O", 0.6478, 0.1646, 0.7089], ["O", 0.555, 0.9045, 0.7191], ["Al", 0.7381, 0.9089, 0.8374], ["Al", 0.515, 0.792, 0.8885], ["O", 0.8312, 0.0266, 0.7809], ["O", 0.5515, 0.9676, 0.8893], ["Al", 0.4928, 0.3683, 0.7877], ["Hf", 0.762, 0.1623, 0.7922], ["O", 0.884, 0.1674, 0.9589], ["O", 0.8604, 0.4894, 0.7162], ["N", 0.7004, 0.2688, 0.91], ["N", 0.9746, 0.4748, 0.9561], ["O", 0.4935, 0.4788, 0.8592], ["Hf", 0.6723, 0.006, 0.6844], ["O", 0.0148, 0.9867, 0.9587], ["O", 0.342, 0.7171, 0.8746], ["O", 0.5979, 0.5322, 0.7132], ["O", 0.6625, 0.3776, 0.6637], ["O", 0.9912, 0.3187, 0.8054], ["Hf", 0.6806, 0.1844, 0.8679], ["Hf", 0.9965, 0.1828, 0.7515], ["Hf", 0.1888, 0.2017, 0.6857], ["O", 0.4358, 0.6572, 0.7042], ["O", 0.5099, 0.5278, 0.658], ["O", 0.3612, 0.8346, 0.825], ["N", 0.5566, 0.069, 0.7771], ["Hf", 0.7973, 0.4633, 0.9295], ["Al", 0.6551, 0.5333, 0.6763], ["O", 0.3541, 0.9446, 0.724], ["Hf", 0.1975, 0.9788, 0.7357], ["O", 0.0041, 0.5364, 0.7728]]}, "structure_after_r2scan": {"lattice_angstrom": [[9.567, 5.524, 0.0], [-9.567, 5.524, 0.0], [0.0, 0.0, 45.169]], "sites_fractional": [["Ga", 0.997, 0.4994, 0.6219], ["Ga", 0.1702, 0.8298, 0.6235], ["Ga", 0.0049, 0.006, 0.6192], ["Ga", 0.169, 0.3358, 0.6193], ["Ga", 0.3299, 0.6644, 0.6196], ["Ga", 0.3303, 0.1659, 0.6223], ["Ga", 0.4998, 0.5042, 0.6177], ["Ga", 0.6717, 0.8359, 0.6216], ["Ga", 0.4964, 0.9935, 0.622], ["Ga", 0.663, 0.3392, 0.6209], ["Ga", 0.8359, 0.6718, 0.6241], ["Ga", 0.8336, 0.1701, 0.621], ["N", 0.1627, 0.6634, 0.6065], ["N", 0.3332, 0.998, 0.6084], ["N", 0.1694, 0.1703, 0.6053], ["N", 0.3334, 0.5018, 0.6048], ["N", 0.5021, 0.8317, 0.6071], ["N", 0.4969, 0.3331, 0.6068], ["N", 0.6721, 0.6717, 0.6067], ["N", 0.8346, 0.0049, 0.6066], ["N", 0.6622, 0.1679, 0.6087], ["N", 0.8315, 0.503, 0.6074], ["N", 0.0046, 0.8348, 0.6084], ["N", 0.9992, 0.3346, 0.6074], ["Ga", 0.1656, 0.6662, 0.5638], ["Ga", 0.3328, 0.9993, 0.5646], ["Ga", 0.1675, 0.1673, 0.5631], ["Ga", 0.3331, 0.5003, 0.5626], ["Ga", 0.5007, 0.833, 0.5639], ["Ga", 0.4992, 0.3325, 0.5636], ["Ga", 0.6688, 0.6683, 0.5637], ["Ga", 0.8334, 0.0007, 0.5636], ["Ga", 0.6656, 0.1667, 0.5643], ["Ga", 0.8333, 0.5012, 0.5642], ["Ga", 0.0007, 0.8326, 0.5646], ["Ga", 0.9999, 0.3339, 0.5639], ["N", 0.0, 0.5, 0.5495], ["N", 0.1667, 0.8333, 0.5495], ["N", 0.0, 0.0, 0.5495], ["N", 0.1667, 0.3333, 0.5495], ["N", 0.3333, 0.6667, 0.5495], ["N", 0.3333, 0.1667, 0.5495], ["N", 0.5, 0.5, 0.5495], ["N", 0.6667, 0.8333, 0.5495], ["N", 0.5, 0.0, 0.5495], ["N", 0.6667, 0.3333, 0.5495], ["N", 0.8333, 0.6667, 0.5495], ["N", 0.8333, 0.1667, 0.5495], ["Ga", 0.0, 0.5, 0.5062], ["Ga", 0.1667, 0.8333, 0.5062], ["Ga", 0.0, 0.0, 0.5062], ["Ga", 0.1667, 0.3333, 0.5062], ["Ga", 0.3333, 0.6667, 0.5062], ["Ga", 0.3333, 0.1667, 0.5062], ["Ga", 0.5, 0.5, 0.5062], ["Ga", 0.6667, 0.8333, 0.5062], ["Ga", 0.5, 0.0, 0.5062], ["Ga", 0.6667, 0.3333, 0.5062], ["Ga", 0.8333, 0.6667, 0.5062], ["Ga", 0.8333, 0.1667, 0.5062], ["N", 0.1667, 0.6667, 0.492], ["N", 0.3333, 1.0, 0.492], ["N", 0.1667, 0.1667, 0.492], ["N", 0.3333, 0.5, 0.492], ["N", 0.5, 0.8333, 0.492], ["N", 0.5, 0.3333, 0.492], ["N", 0.6667, 0.6667, 0.492], ["N", 0.8333, 1.0, 0.492], ["N", 0.6667, 0.1667, 0.492], ["N", 0.8333, 0.5, 0.492], ["N", 0.0, 0.8333, 0.492], ["N", 1.0, 0.3333, 0.492], ["Ga", 0.1667, 0.6667, 0.4487], ["Ga", 0.3333, 1.0, 0.4487], ["Ga", 0.1667, 0.1667, 0.4487], ["Ga", 0.3333, 0.5, 0.4487], ["Ga", 0.5, 0.8333, 0.4487], ["Ga", 0.5, 0.3333, 0.4487], ["Ga", 0.6667, 0.6667, 0.4487], ["Ga", 0.8333, 1.0, 0.4487], ["Ga", 0.6667, 0.1667, 0.4487], ["Ga", 0.8333, 0.5, 0.4487], ["Ga", 0.0, 0.8333, 0.4487], ["Ga", 1.0, 0.3333, 0.4487], ["N", 0.0, 0.5, 0.4345], ["N", 0.1667, 0.8333, 0.4345], ["N", 0.0, 0.0, 0.4345], ["N", 0.1667, 0.3333, 0.4345], ["N", 0.3333, 0.6667, 0.4345], ["N", 0.3333, 0.1667, 0.4345], ["N", 0.5, 0.5, 0.4345], ["N", 0.6667, 0.8333, 0.4345], ["N", 0.5, 0.0, 0.4345], ["N", 0.6667, 0.3333, 0.4345], ["N", 0.8333, 0.6667, 0.4345], ["N", 0.8333, 0.1667, 0.4345], ["Ga", 0.0, 0.5, 0.3912], ["Ga", 0.1667, 0.8333, 0.3912], ["Ga", 0.0, 0.0, 0.3912], ["Ga", 0.1667, 0.3333, 0.3912], ["Ga", 0.3333, 0.6667, 0.3912], ["Ga", 0.3333, 0.1667, 0.3912], ["Ga", 0.5, 0.5, 0.3912], ["Ga", 0.6667, 0.8333, 0.3912], ["Ga", 0.5, 0.0, 0.3912], ["Ga", 0.6667, 0.3333, 0.3912], ["Ga", 0.8333, 0.6667, 0.3912], ["Ga", 0.8333, 0.1667, 0.3912], ["N", 0.1667, 0.6667, 0.377], ["N", 0.3333, 1.0, 0.377], ["N", 0.1667, 0.1667, 0.377], ["N", 0.3333, 0.5, 0.377], ["N", 0.5, 0.8333, 0.377], ["N", 0.5, 0.3333, 0.377], ["N", 0.6667, 0.6667, 0.377], ["N", 0.8333, 1.0, 0.377], ["N", 0.6667, 0.1667, 0.377], ["N", 0.8333, 0.5, 0.377], ["N", 0.0, 0.8333, 0.377], ["N", 1.0, 0.3333, 0.377], ["H", 0.3333, 1.0, 0.3544], ["H", 0.1667, 0.1667, 0.3544], ["H", 0.3333, 0.5, 0.3544], ["H", 0.5, 0.8333, 0.3544], ["H", 0.6667, 0.6667, 0.3544], ["H", 0.6667, 0.1667, 0.3544], ["H", 0.8333, 0.5, 0.3544], ["H", 0.0, 0.8333, 0.3544], ["H", 1.0, 0.3333, 0.3544], ["Ga", 0.994, 0.4973, 0.9981], ["Ga", 0.1634, 0.8274, 1.0], ["Ga", 0.0041, 0.9972, 0.0003], ["Ga", 0.167, 0.3336, 0.0013], ["Ga", 0.3297, 0.6615, 0.997], ["Ga", 0.3316, 0.1606, 0.9982], ["Ga", 0.4992, 0.5016, 0.0022], ["Ga", 0.6726, 0.8405, 0.0041], ["Ga", 0.5012, 0.9991, 0.9983], ["Ga", 0.6637, 0.3333, 0.0007], ["Ga", 0.8338, 0.6634, 0.0013], ["Ga", 0.8381, 0.1679, 0.0002], ["N", 0.1655, 0.662, 0.0131], ["N", 0.3325, 0.9954, 0.0136], ["N", 0.1693, 0.1663, 0.0135], ["N", 0.3324, 0.5014, 0.0148], ["N", 0.4966, 0.8298, 0.0127], ["N", 0.4947, 0.3305, 0.0139], ["N", 0.6682, 0.668, 0.0153], ["N", 0.8424, 0.0065, 0.0159], ["N", 0.669, 0.1665, 0.0133], ["N", 0.8308, 0.4967, 0.015], ["N", 0.9997, 0.8304, 0.0148], ["N", 0.0004, 0.3349, 0.0145], ["Ga", 0.1666, 0.6656, 0.0566], ["Ga", 0.3333, 0.9994, 0.0568], ["Ga", 0.1675, 0.1668, 0.0571], ["Ga", 0.3329, 0.501, 0.0576], ["Ga", 0.4978, 0.8324, 0.0568], ["Ga", 0.4987, 0.3323, 0.0573], ["Ga", 0.6672, 0.6665, 0.0581], ["Ga", 0.8358, 0.0021, 0.0583], ["Ga", 0.6672, 0.1665, 0.0569], ["Ga", 0.8335, 0.4994, 0.0576], ["Ga", 0.0001, 0.8331, 0.0577], ["Ga", 0.9998, 0.334, 0.0573], ["N", 0.0, 0.5, 0.0717], ["N", 0.1667, 0.8333, 0.0717], ["N", 0.0, 0.0, 0.0717], ["N", 0.1667, 0.3333, 0.0717], ["N", 0.3333, 0.6667, 0.0717], ["N", 0.3333, 0.1667, 0.0717], ["N", 0.5, 0.5, 0.0717], ["N", 0.6667, 0.8333, 0.0717], ["N", 0.5, 0.0, 0.0717], ["N", 0.6667, 0.3333, 0.0717], ["N", 0.8333, 0.6667, 0.0717], ["N", 0.8333, 0.1667, 0.0717], ["Ga", 0.0, 0.5, 0.115], ["Ga", 0.1667, 0.8333, 0.115], ["Ga", 0.0, 0.0, 0.115], ["Ga", 0.1667, 0.3333, 0.115], ["Ga", 0.3333, 0.6667, 0.115], ["Ga", 0.3333, 0.1667, 0.115], ["Ga", 0.5, 0.5, 0.115], ["Ga", 0.6667, 0.8333, 0.115], ["Ga", 0.5, 0.0, 0.115], ["Ga", 0.6667, 0.3333, 0.115], ["Ga", 0.8333, 0.6667, 0.115], ["Ga", 0.8333, 0.1667, 0.115], ["N", 0.1667, 0.6667, 0.1292], ["N", 0.3333, 1.0, 0.1292], ["N", 0.1667, 0.1667, 0.1292], ["N", 0.3333, 0.5, 0.1292], ["N", 0.5, 0.8333, 0.1292], ["N", 0.5, 0.3333, 0.1292], ["N", 0.6667, 0.6667, 0.1292], ["N", 0.8333, 1.0, 0.1292], ["N", 0.6667, 0.1667, 0.1292], ["N", 0.8333, 0.5, 0.1292], ["N", 0.0, 0.8333, 0.1292], ["N", 1.0, 0.3333, 0.1292], ["Ga", 0.1667, 0.6667, 0.1725], ["Ga", 0.3333, 1.0, 0.1725], ["Ga", 0.1667, 0.1667, 0.1725], ["Ga", 0.3333, 0.5, 0.1725], ["Ga", 0.5, 0.8333, 0.1725], ["Ga", 0.5, 0.3333, 0.1725], ["Ga", 0.6667, 0.6667, 0.1725], ["Ga", 0.8333, 1.0, 0.1725], ["Ga", 0.6667, 0.1667, 0.1725], ["Ga", 0.8333, 0.5, 0.1725], ["Ga", 0.0, 0.8333, 0.1725], ["Ga", 1.0, 0.3333, 0.1725], ["N", 0.0, 0.5, 0.1867], ["N", 0.1667, 0.8333, 0.1867], ["N", 0.0, 0.0, 0.1867], ["N", 0.1667, 0.3333, 0.1867], ["N", 0.3333, 0.6667, 0.1867], ["N", 0.3333, 0.1667, 0.1867], ["N", 0.5, 0.5, 0.1867], ["N", 0.6667, 0.8333, 0.1867], ["N", 0.5, 0.0, 0.1867], ["N", 0.6667, 0.3333, 0.1867], ["N", 0.8333, 0.6667, 0.1867], ["N", 0.8333, 0.1667, 0.1867], ["Ga", 0.0, 0.5, 0.23], ["Ga", 0.1667, 0.8333, 0.23], ["Ga", 0.0, 0.0, 0.23], ["Ga", 0.1667, 0.3333, 0.23], ["Ga", 0.3333, 0.6667, 0.23], ["Ga", 0.3333, 0.1667, 0.23], ["Ga", 0.5, 0.5, 0.23], ["Ga", 0.6667, 0.8333, 0.23], ["Ga", 0.5, 0.0, 0.23], ["Ga", 0.6667, 0.3333, 0.23], ["Ga", 0.8333, 0.6667, 0.23], ["Ga", 0.8333, 0.1667, 0.23], ["N", 0.1667, 0.6667, 0.2442], ["N", 0.3333, 1.0, 0.2442], ["N", 0.1667, 0.1667, 0.2442], ["N", 0.3333, 0.5, 0.2442], ["N", 0.5, 0.8333, 0.2442], ["N", 0.5, 0.3333, 0.2442], ["N", 0.6667, 0.6667, 0.2442], ["N", 0.8333, 1.0, 0.2442], ["N", 0.6667, 0.1667, 0.2442], ["N", 0.8333, 0.5, 0.2442], ["N", 0.0, 0.8333, 0.2442], ["N", 1.0, 0.3333, 0.2442], ["H", 0.3333, 1.0, 0.2667], ["H", 0.1667, 0.1667, 0.2667], ["H", 0.3333, 0.5, 0.2667], ["H", 0.5, 0.8333, 0.2667], ["H", 0.6667, 0.6667, 0.2667], ["H", 0.6667, 0.1667, 0.2667], ["H", 0.8333, 0.5, 0.2667], ["H", 0.0, 0.8333, 0.2667], ["H", 1.0, 0.3333, 0.2667], ["Hf", 0.8975, 0.8836, 0.6891], ["O", 0.1523, 0.6427, 0.7147], ["O", 0.1349, 0.801, 0.9592], ["O", 0.2362, 0.9907, 0.7821], ["Hf", 0.3444, 0.7765, 0.6953], ["O", 0.9737, 0.5761, 0.9001], ["O", 0.1235, 0.1834, 0.7903], ["O", 0.6937, 0.5678, 0.9115], ["O", 0.7138, 0.0628, 0.8351], ["O", 0.3578, 0.1055, 0.8996], ["Hf", 0.6787, 0.698, 0.9426], ["Al", 0.3527, 0.5113, 0.677], ["N", 0.3689, 0.5601, 0.8165], ["N", 0.0971, 0.4246, 0.907], ["Hf", 0.5177, 0.161, 0.9341], ["O", 0.0146, 0.1381, 0.9103], ["Al", 0.5278, 0.0345, 0.7368], ["O", 0.31, 0.16, 0.6618], ["Al", 0.4315, 0.368, 0.7317], ["O", 0.366, 0.2773, 0.8174], ["O", 0.1976, 0.355, 0.6594], ["O", 0.3865, 0.429, 0.7656], ["O", 0.3248, 0.3711, 0.9131], ["Al", 0.5836, 0.6858, 0.7233], ["O", 0.9585, 0.8646, 0.8078], ["Al", 0.338, 0.4895, 0.9406], ["N", 0.0465, 0.8522, 0.7065], ["O", 0.7567, 0.8296, 0.7223], ["O", 0.6814, 0.7823, 0.8107], ["O", 0.6367, 0.3345, 0.9602], ["Hf", 0.7949, 0.4745, 0.7605], ["O", 0.5735, 0.6986, 0.7613], ["Al", 0.0109, 0.4649, 0.8763], ["O", 0.2878, 0.1726, 0.7257], ["Hf", 0.9688, 0.7938, 0.8471], ["Hf", 0.7932, 0.8222, 0.7717], ["O", 0.5602, 0.3454, 0.7568], ["O", 0.8171, 0.6548, 0.7639], ["O", 0.9243, 0.5973, 0.8304], ["Al", 0.0916, 0.0124, 0.7911], ["O", 0.0118, 0.9713, 0.7561], ["O", 0.9905, 0.1084, 0.71], ["O", 0.868, 0.3445, 0.8554], ["Al", 0.1611, 0.3026, 0.8967], ["O", 0.8909, 0.9485, 0.8543], ["O", 0.0177, 0.0325, 0.6591], ["Hf", 0.3953, 0.996, 0.8061], ["O", 0.7957, 0.8886, 0.9148], ["O", 0.6278, 0.3563, 0.8569], ["O", 0.8066, 0.1826, 0.6624], ["Al", 0.1328, 0.5458, 0.7495], ["O", 0.1209, 0.5312, 0.8427], ["Al", 0.3019, 0.6565, 0.8392], ["O", 0.303, 0.6344, 0.9537], ["O", 0.6184, 0.5114, 0.8088], ["Hf", 0.1706, 0.9659, 0.931], ["O", 0.8067, 0.6375, 0.961], ["Hf", 0.189, 0.3422, 0.8188], ["Hf", 0.0111, 0.6682, 0.6889], ["Al", 0.9648, 0.4623, 0.8146], ["O", 0.5253, 0.6713, 0.9118], ["O", 0.1923, 0.2708, 0.8594], ["O", 0.7132, 0.8729, 0.6624], ["O", 0.1739, 0.3623, 0.9608], ["Hf", 0.1449, 0.6457, 0.93], ["O", 0.6006, 0.7671, 0.861], ["Al", 0.7382, 0.499, 0.8341], ["O", 0.9563, 0.4832, 0.6624], ["O", 0.1136, 0.3805, 0.7435], ["O", 0.3274, 0.3855, 0.7041], ["O", 0.8371, 0.2296, 0.7517], ["Al", 0.4016, 0.5977, 0.7756], ["O", 0.2953, 0.6576, 0.7638], ["Al", 0.0154, 0.342, 0.9435], ["O", 0.3261, 0.124, 0.9575], ["Hf", 0.34, 0.9218, 0.8717], ["O", 0.1746, 0.8851, 0.8465], ["O", 0.2364, 0.841, 0.9111], ["O", 0.1815, 0.7839, 0.6632], ["Hf", 0.4161, 0.2734, 0.8601], ["O", 0.7549, 0.6503, 0.8561], ["O", 0.4929, 0.9456, 0.6629], ["Al", 0.9372, 0.98, 0.8907], ["O", 0.4956, 0.5446, 0.9624], ["Al", 0.8788, 0.0174, 0.9441], ["O", 0.5189, 0.0181, 0.9582], ["O", 0.3175, 0.6391, 0.6595], ["Al", 0.5562, 0.6171, 0.8287], ["N", 0.4595, 0.1064, 0.845], ["O", 0.7246, 0.8748, 0.9651], ["O", 0.771, 0.3654, 0.8018], ["Al", 0.6182, 0.6164, 0.8827], ["O", 0.0388, 0.9019, 0.8952], ["N", 0.8301, 0.6785, 0.6672], ["Hf", 0.7881, 0.3318, 0.687], ["O", 0.6424, 0.1605, 0.7088], ["O", 0.5484, 0.9002, 0.7189], ["Al", 0.7312, 0.9121, 0.8379], ["Al", 0.51, 0.7982, 0.8898], ["O", 0.8281, 0.0257, 0.7805], ["O", 0.5444, 0.9748, 0.8886], ["Al", 0.4836, 0.3765, 0.7886], ["Hf", 0.756, 0.16, 0.7914], ["O", 0.8857, 0.1722, 0.9589], ["O", 0.8533, 0.4863, 0.7167], ["N", 0.6951, 0.2737, 0.9085], ["N", 0.9738, 0.4812, 0.9561], ["O", 0.4883, 0.488, 0.8606], ["Hf", 0.6668, 0.0017, 0.6846], ["O", 0.0156, 0.9896, 0.9588], ["O", 0.3335, 0.7159, 0.8778], ["O", 0.5929, 0.5285, 0.7138], ["O", 0.6599, 0.3751, 0.6639], ["O", 0.0014, 0.3204, 0.8064], ["Hf", 0.6704, 0.1929, 0.8658], ["Hf", 0.9949, 0.1831, 0.7519], ["Hf", 0.1855, 0.1976, 0.686], ["O", 0.4312, 0.6525, 0.7046], ["O", 0.5073, 0.5252, 0.6583], ["O", 0.3687, 0.8306, 0.8278], ["N", 0.5522, 0.0613, 0.7767], ["Hf", 0.7948, 0.4669, 0.9291], ["Al", 0.6515, 0.5301, 0.6771], ["O", 0.349, 0.9414, 0.7237], ["Hf", 0.1928, 0.9746, 0.736], ["O", 0.9979, 0.5326, 0.774]]}, "definitions": "The barrier for holes is the channel's valence edge less the insulator's, and that for electrons is the insulator's conduction edge less the channel's. By our own rule, the glass's valence edge passes over one filled level for every 20 anions, which in oxides usually puts it 0.2 to 0.7 eV under the highest, and with nitrogen can put it further. Its conduction edge passes over up to as many empty levels that are spread over fewer than ten atoms.", "run_times": ["r²SCAN and HSE06 on the channel's crystal (4 atoms): 11 s on 16 vCPUs (Intel Xeon).", "melt, quench and vibrations of the glass with PET-MAD, 6 runs (112 atoms): 1,191 to 1,265 s each on 4 vCPUs (Intel Xeon).", "r²SCAN relaxation of the glass in the DFT code, 6 runs (112 atoms): 150 to 450 s each on 16 vCPUs (AMD EPYC).", "levels of the glass in the DFT code, once with HSE06 and twice with dielectric-dependent PBE0, 6 runs (112 atoms): 351 to 1,227 s each on 16 vCPUs (AMD EPYC, Intel Xeon).", "melt and quench of the insulator on the channel with PET-MAD, 10 runs (294 atoms): 989 to 1,937 s each on 16 vCPUs (AMD EPYC, Intel Xeon).", "r²SCAN relaxation of the stack in the DFT code, 10 runs (384 atoms): 434 to 1,218 s each on 16 vCPUs (AMD EPYC, Intel Xeon)."]}